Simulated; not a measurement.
{"material": "amorphous SiO₂/largely crystalline HfO₂ with an oxide layer of 75% Dy and 25% Sn", "family": "dipole layers between amorphous silica and largely crystalline hafnia", "design": {"dopant": "Dy", "codopant": "Sn", "share": 25}, "added_cations_1e14_per_cm2": {"Dy": 5.44, "Sn": 1.81}, "method": "Learned potentials made this structure. NEP89 quenched the two films, and PET-MAD relaxed them, and then, with every mass set to 25 u, melted the middle of the stack at 5000 K, held it at 3200 K for 4.5 ps, cooled it to 1400 K in 9 ps and then to 100 K, and relaxed it. r²SCAN in our DFT code at 500 eV (PAW, Γ point, dipole correction) then relaxed it for up to 12 steps, towards 0.12 eV/Å. Atoms tagged 0 stayed where the potentials put them, and those tagged 2 moved as one body. The undoped stacks' and crystalline oxides' values were calculated beforehand in our DFT code, with the same PAW files. A threshold shift is the vacuum step of a blank, which is the same stack with a layer of HfO₂, less this stack's. The learned potential is poor for open 4f shells, so it melted Y in place of Dy, and only the DFT relaxation tells the two apart. There Dy is trivalent, with its 4f electrons held in the core, so their levels are left out of the gap.", "check_against_measurements": "This method missed its check: for six elements, differences between mean shifts were 0.32 V off, where 0.25 was allowed and predicting no change gives 0.44. That supports a large change's direction, and not its size. The other quantities are unchecked. Measured with Dy alone, in other stacks: about −0.25 V from a 1 nm cap, of which an unknown share reached the interface (Van Elshocht et al., Journal of Vacuum Science and Technology B 27, 209, 2009). No measured shift was compared for Sn.", "limits": "There is no silicon channel, gate metal or fixed charge, and the layer was put at the interface by hand. The potentials have no explicit long-range electrostatics. PET-MAD's energies favour large dipoles more than r²SCAN's do, so it probably exaggerates differences between layers. The slab's free faces can set its gap. The melt's height is fixed by an assumed volume for each oxide, which the added thickness mostly repeats.", "note": "This is one small glass. Its step scatters from glass to glass by 0.6 to 1.2 V, depending on the layer, so only the mean of many is a prediction. A state's shares are as our DFT code divides it among the atoms, and another division would give other shares.", "caution": "Some of these results are doubtful; see the notes after them.", "zero_of_the_shifts": "The blank only adds HfO₂ to HfO₂, which should shift nothing, yet its vacuum step lies 0.26 ± 0.05 V from that of the stack with no layer, for an unknown cause. So the zero of these shifts is unsure by about that much, and those from the blank were mostly more negative than the measured ones. This layer's mean shift is negative from the blank and positive from the stack with no layer, so the calculation doesn't show which way it moves a threshold.", "threshold_shift_of_all_cells_V": {"mean": -0.245, "standard_error": 0.073, "cells": 123, "mean_from_the_stack_with_no_layer": 0.01}, "r2SCAN": {"vacuum_step_hafnia_less_silica_eV": -0.903, "slab_gap_eV": 1.395, "highest_filled_state_shares": {"O": 0.94, "Si": 0.03, "Hf": 0.02, "Sn": 0.0, "Dy": 0.02}, "lowest_empty_state_shares": {"O": 0.54, "Si": 0.02, "Hf": 0.01, "Sn": 0.42, "Dy": 0.01}, "threshold_shift_V": -0.919, "largest_force_left_eV_per_angstrom": 0.248, "dopants": {"Dy": {"effective_coordination_number": 5.24, "oxygen_bond_angstrom": 2.244, "share_of_its_oxygens_on_Si": 0.42, "share_of_its_oxygens_on_Hf": 0.65}, "Sn": {"effective_coordination_number": 4.82, "oxygen_bond_angstrom": 2.025, "share_of_its_oxygens_on_Si": 0.25, "share_of_its_oxygens_on_Hf": 0.62}}, "Si_O_Si_bridges": 41, "oxygens_on_one_Si": 14, "O_O_bonds": 0}, "structure_from_the_learned_potentials": {"cell_angstrom": [10.5, 10.5, 29.0], "elements": "O O Si O O O O O O Si Si Si Si O O Si O Si O O O Si Si O O Si O O Si O O O O Si O Si Si O O Si O O O O O O O O Si O O O Si O O O O Si Si Si Si O Si Si O O O O O Si O O Hf O O Hf O Hf Hf O O O Hf Hf O O Hf O Hf O Hf O O O Hf O Hf O O O O O Hf O O O O O O O O O O O O O O O O Hf O O Hf Hf O O O Hf O O Hf Hf O O O Hf O O Hf Hf O Hf Hf Hf O O O O O Sn O O O O O Dy O Dy Sn Dy O O Dy Dy Dy", "tags": "110010010100100011101110111010101001111001101001011001010110000100111010212121212121211122222212111112212222111211112111111211222211222212212122111111111111111111111", "positions_angstrom": [[8.164, 2.917, 12.037], [4.446, 8.467, 9.756], [0.344, 5.976, 6.046], [9.718, 9.804, 5.234], [4.919, 4.652, 10.356], [4.152, 6.838, 7.733], [7.251, 0.693, 5.119], [10.418, 2.878, 16.979], [0.529, 8.757, 7.353], [5.647, 10.255, 13.453], [0.458, 9.596, 8.725], [3.5, 6.407, 6.306], [5.516, 5.388, 11.663], [6.832, 5.11, 6.596], [0.654, 3.058, 7.777], [5.507, 4.121, 6.464], [7.07, 10.068, 9.597], [8.328, 9.298, 10.346], [7.632, 5.924, 8.756], [6.113, 8.684, 7.738], [9.131, 4.8, 10.358], [5.362, 3.303, 9.554], [8.106, 6.108, 10.289], [4.323, 5.068, 5.849], [1.359, 9.172, 10.006], [1.759, 9.506, 11.578], [6.99, 3.09, 9.746], [5.189, 3.599, 7.972], [0.527, 2.107, 9.078], [5.562, 2.706, 5.592], [7.086, 5.69, 11.443], [8.28, 10.356, 7.322], [4.315, 0.356, 14.026], [6.818, 10.139, 8.005], [4.544, 0.043, 5.202], [2.984, 1.976, 11.019], [8.438, 3.285, 10.502], [5.396, 9.473, 12.009], [9.492, 9.338, 9.265], [5.759, 1.071, 5.756], [3.595, 9.379, 7.353], [5.595, 4.471, 12.962], [4.379, 2.102, 10.086], [9.48, 6.137, 6.975], [3.129, 2.796, 12.343], [8.721, 3.647, 7.326], [3.735, 7.748, 5.344], [1.768, 2.452, 10.017], [0.486, 8.895, 5.719], [10.037, 5.27, 15.742], [8.264, 7.674, 10.579], [1.92, 6.02, 6.524], [4.563, 8.34, 8.157], [9.612, 2.283, 9.902], [1.916, 9.595, 5.274], [4.862, 6.847, 11.875], [0.292, 7.362, 5.149], [4.427, 8.334, 11.383], [3.674, 7.352, 15.554], [8.717, 0.44, 5.85], [3.476, 9.358, 5.724], [0.119, 4.393, 5.567], [10.071, 3.192, 6.561], [10.056, 8.805, 14.013], [9.642, 1.796, 5.849], [0.574, 0.648, 8.349], [2.903, 8.434, 11.892], [2.449, 0.472, 11.47], [7.06, 4.711, 15.405], [8.234, 5.179, 7.463], [8.596, 10.091, 11.675], [5.866, 0.78, 7.352], [6.628, 5.905, 22.355], [2.731, 6.094, 16.13], [4.879, 7.018, 22.064], [8.529, 4.57, 19.715], [6.626, 4.532, 23.827], [1.918, 9.45, 16.123], [1.38, 3.241, 23.455], [6.679, 5.268, 20.228], [3.13, 4.532, 23.826], [6.483, 8.537, 19.782], [8.379, 8.492, 23.451], [4.738, 4.538, 19.696], [1.381, 9.747, 21.868], [3.129, 0.354, 20.229], [6.586, 1.663, 18.296], [1.688, 0.583, 15.232], [3.127, 5.905, 22.352], [3.128, 9.782, 23.827], [10.129, 0.658, 22.351], [10.128, 4.535, 23.827], [3.129, 2.091, 23.881], [6.629, 7.341, 23.88], [2.851, 6.891, 18.313], [1.38, 4.496, 21.871], [8.563, 3.715, 16.505], [1.218, 0.346, 18.037], [7.375, 1.947, 16.407], [8.816, 3.034, 14.483], [1.266, 3.736, 14.336], [8.377, 4.496, 21.872], [8.379, 3.241, 23.454], [9.383, 8.053, 19.215], [10.129, 2.093, 23.879], [3.128, 7.341, 23.877], [4.879, 1.77, 22.064], [10.129, 7.344, 23.879], [1.272, 8.255, 18.004], [3.153, 3.298, 19.756], [10.486, 2.946, 19.783], [8.377, 9.746, 21.867], [8.565, 5.305, 17.873], [10.173, 0.213, 20.202], [8.273, 2.833, 18.654], [1.318, 5.354, 18.106], [8.378, 7.021, 22.063], [3.294, 8.444, 19.588], [3.707, 8.267, 16.952], [6.696, 3.135, 13.969], [10.17, 5.559, 20.307], [6.535, 0.701, 20.197], [10.099, 1.497, 18.471], [6.628, 0.656, 22.354], [6.811, 1.004, 13.515], [2.99, 3.344, 16.422], [10.128, 9.784, 23.82], [1.38, 8.491, 23.451], [4.878, 9.743, 21.87], [1.38, 1.773, 22.064], [8.25, 9.434, 19.768], [1.572, 9.691, 19.642], [4.88, 4.494, 21.869], [6.629, 2.091, 23.88], [6.629, 9.782, 23.826], [4.879, 8.489, 23.453], [3.015, 5.826, 20.224], [8.378, 1.772, 22.063], [3.128, 0.656, 22.355], [1.461, 4.262, 19.839], [1.378, 7.021, 22.062], [4.928, 9.717, 19.628], [10.128, 5.907, 22.355], [4.88, 3.24, 23.453], [9.119, 7.572, 13.618], [9.193, 10.119, 14.553], [2.874, 8.388, 14.653], [5.106, 2.832, 14.99], [4.556, 5.797, 18.166], [10.087, 4.67, 13.62], [6.336, 9.107, 14.41], [7.999, 8.009, 16.353], [0.328, 8.417, 15.433], [8.43, 0.201, 18.132], [0.573, 9.4, 12.745], [7.182, 7.039, 14.63], [5.536, 3.327, 18.273], [4.813, 4.559, 16.307], [1.33, 4.339, 16.263], [7.466, 10.102, 15.996], [5.516, 0.028, 17.843], [5.036, 6.608, 15.162], [3.056, 2.09, 14.421], [9.795, 7.148, 17.287], [9.063, 1.109, 13.002]]}, "structure_after_r2SCAN": {"cell_angstrom": [10.5, 10.5, 29.0], "elements": "O O Si O O O O O O Si Si Si Si O O Si O Si O O O Si Si O O Si O O Si O O O O Si O Si Si O O Si O O O O O O O O Si O O O Si O O O O Si Si Si Si O Si Si O O O O O Si O O Hf O O Hf O Hf Hf O O O Hf Hf O O Hf O Hf O Hf O O O Hf O Hf O O O O O Hf O O O O O O O O O O O O O O O O Hf O O Hf Hf O O O Hf O O Hf Hf O O O Hf O O Hf Hf O Hf Hf Hf O O O O O Sn O O O O O Dy O Dy Sn Dy O O Dy Dy Dy", "tags": "110010010100100011101110111010101001111001101001011001010110000100111010212121212121211122222212111112212222111211112111111211222211222212212122111111111111111111111", "positions_angstrom": [[8.178, 2.801, 12.035], [4.578, 8.432, 9.768], [0.344, 5.976, 6.046], [9.718, 9.804, 5.234], [5.098, 4.615, 10.426], [4.152, 6.838, 7.733], [7.251, 0.693, 5.119], [10.94, 3.359, 16.643], [0.529, 8.757, 7.353], [5.992, 10.285, 13.355], [0.458, 9.596, 8.725], [3.5, 6.407, 6.306], [5.605, 5.293, 11.805], [6.832, 5.11, 6.596], [0.654, 3.058, 7.777], [5.507, 4.121, 6.464], [7.104, 10.074, 9.595], [8.309, 9.226, 10.312], [7.669, 5.799, 8.843], [6.113, 8.684, 7.738], [9.226, 4.8, 10.521], [5.494, 3.315, 9.534], [8.11, 6.038, 10.37], [4.323, 5.068, 5.849], [1.486, 9.173, 9.904], [2.021, 9.524, 11.402], [7.135, 3.103, 9.693], [5.189, 3.599, 7.972], [0.609, 2.103, 9.063], [5.562, 2.706, 5.592], [7.202, 5.596, 11.628], [8.28, 10.356, 7.322], [4.697, 0.6, 13.677], [6.818, 10.139, 8.005], [4.544, 0.043, 5.202], [3.128, 1.999, 10.917], [8.526, 3.266, 10.539], [5.697, 9.332, 12.014], [9.534, 9.242, 9.309], [5.759, 1.071, 5.756], [3.595, 9.379, 7.353], [5.623, 4.33, 13.089], [4.556, 2.093, 10.078], [9.48, 6.137, 6.975], [3.105, 2.867, 12.223], [8.721, 3.647, 7.326], [3.735, 7.748, 5.344], [1.912, 2.429, 9.906], [0.486, 8.895, 5.719], [10.424, 5.789, 15.641], [8.185, 7.62, 10.602], [1.92, 6.02, 6.524], [4.563, 8.34, 8.157], [9.759, 2.272, 10.034], [1.916, 9.595, 5.274], [4.962, 6.767, 11.908], [0.292, 7.362, 5.149], [4.628, 8.266, 11.386], [4.174, 7.691, 15.343], [8.717, 0.44, 5.85], [3.476, 9.358, 5.724], [0.119, 4.393, 5.567], [10.071, 3.192, 6.561], [10.523, 8.837, 13.865], [9.642, 1.796, 5.849], [0.574, 0.648, 8.349], [3.084, 8.421, 11.823], [2.72, 0.459, 11.306], [7.43, 4.982, 15.251], [8.234, 5.179, 7.463], [8.628, 9.962, 11.666], [5.866, 0.78, 7.352], [7.138, 6.359, 22.093], [3.194, 6.501, 15.968], [5.389, 7.473, 21.802], [9.064, 4.905, 19.52], [7.136, 4.986, 23.565], [2.391, 9.741, 15.912], [1.89, 3.696, 23.193], [7.192, 5.618, 19.955], [3.64, 4.987, 23.564], [7.042, 9.014, 19.526], [8.889, 8.946, 23.189], [5.262, 4.929, 19.446], [1.891, 10.201, 21.606], [3.635, 0.78, 19.936], [7.104, 2.047, 17.98], [2.065, 0.842, 14.967], [3.638, 6.359, 22.091], [3.638, 10.236, 23.565], [10.639, 1.113, 22.089], [10.639, 4.989, 23.566], [3.639, 2.546, 23.62], [7.139, 7.796, 23.618], [3.393, 7.293, 18.113], [1.89, 4.95, 21.609], [9.056, 4.19, 16.343], [1.699, 0.726, 17.754], [8.043, 2.356, 15.939], [9.402, 3.807, 14.084], [1.778, 4.867, 13.926], [8.887, 4.951, 21.61], [8.889, 3.695, 23.193], [10.07, 8.64, 19.123], [10.639, 2.548, 23.617], [3.638, 7.795, 23.616], [5.389, 2.224, 21.803], [10.639, 7.799, 23.617], [1.826, 8.653, 17.755], [3.634, 3.736, 19.419], [10.938, 3.424, 19.475], [8.887, 10.2, 21.605], [9.02, 5.718, 17.707], [10.68, 0.746, 19.922], [8.782, 3.233, 18.274], [1.769, 5.806, 17.866], [8.888, 7.475, 21.802], [3.835, 8.874, 19.335], [4.272, 8.635, 16.708], [7.097, 3.169, 14.025], [10.649, 6.013, 20.011], [7.037, 1.199, 19.869], [10.63, 1.925, 18.176], [7.138, 1.11, 22.092], [7.247, 0.966, 13.584], [3.332, 3.716, 15.994], [10.638, 10.239, 23.559], [1.89, 8.946, 23.189], [5.388, 10.197, 21.608], [1.89, 2.227, 21.802], [8.789, 9.942, 19.541], [2.079, 10.124, 19.407], [5.39, 4.948, 21.607], [7.14, 2.546, 23.619], [7.139, 10.237, 23.564], [5.389, 8.943, 23.191], [3.532, 6.248, 19.955], [8.888, 2.227, 21.801], [3.638, 1.11, 22.093], [1.958, 4.698, 19.603], [1.888, 7.476, 21.8], [5.448, 10.142, 19.382], [10.638, 6.361, 22.093], [5.39, 3.695, 23.191], [9.757, 7.371, 13.438], [9.481, 10.017, 14.266], [3.378, 8.72, 14.432], [5.6, 2.8, 15.15], [5.059, 6.142, 17.88], [10.457, 5.434, 13.668], [6.581, 9.211, 14.446], [8.499, 8.317, 16.262], [0.827, 8.576, 15.248], [8.951, 0.637, 17.819], [0.816, 9.479, 12.551], [7.56, 7.252, 14.7], [6.036, 3.686, 17.998], [5.216, 4.818, 16.087], [1.803, 4.88, 16.017], [7.849, 10.38, 15.833], [6.103, 0.386, 17.512], [5.462, 6.82, 14.947], [3.535, 2.288, 14.243], [10.319, 7.526, 17.314], [9.349, 1.029, 12.692]]}, "notes_on_the_results": {"known_limit": "Where our DFT code holds a lanthanide's 4f shell in the core, it uses pslibrary's PAW files with an added f projector. That projector was set by agreement with VASP, so a repeat in VASP isn't wholly independent. "}, "run_times": ["melt and quench of 2 cells with the learned potential PET-MAD, 64 runs (165 atoms): 2,145 to 5,283 s each on 4 vCPUs (AMD EPYC, Intel Xeon).", "r²SCAN relaxation in our DFT code, 126 runs (165 atoms): 118 to 1,327 s each on 16 vCPUs (AMD EPYC, Intel Xeon).", "HSE06 single point in our DFT code, 4 runs (165 atoms): 868 to 1,175 s each on 16 vCPUs (AMD EPYC, Intel Xeon)."]}